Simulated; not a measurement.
{"formula": "CoIr4Ga5", "space_group": "P4/mmm", "property": "relaxed structure and formation energy", "method": {"name": "r²SCAN", "program": "our DFT code", "known_error": "On magnetic metals in our tests, it missed measured formation enthalpies by 0.08 eV per atom and volumes by 2% on average. Its competing phases and elements may have used any of our builds. Put on one zero, their energies agreed within 0.13 meV per atom in nine of ten, but about one magnetic run in fifty ended in another state."}, "notes": ["A learned potential took the relaxation's first steps, and DFT finished it. No distortion of lower symmetry was looked for, except any that an order of spins or orbitals brings, so the crystal may be unstable against one.", "The values with spin–orbit coupling rest on a further run, with no atom moved and the spins started along c. All the others leave it out. In our tests on six compounds, our DFT code and VASP differed by 0.01 eV per atom on average in the coupling's effect on the formation energy.", "The hull is built from a list of measured and predicted phases of these elements, in the same method. Most of those were relaxed by a learned potential and then loosely by DFT, which in a few left the potential's cell as it was.", "In our tests the cohesive energies of 22 transition metals missed by 0.4 eV per atom on average, and a compound carries its elements' errors in proportion.", "The states at the Fermi level are averaged over about 0.1 eV.", "A label such as Ir1 counts that element's sites, in the structure's order.", "The formation energy is relative to ferromagnetic fcc Co (lower in r²SCAN than its usual form), fcc Ir and α-Ga.", "Our list of phases has no other structure of this formula, so none was compared.", "r²SCAN puts the magnetic metals Cr, Fe and Co too low in energy beside many of their compounds, so one that has been made can seem unstable, most of all where that element is among its competing phases. In our tests, the formation energies of CoSb, Co₂P, Zr₂Co, HfCo₂, FeGe, FeSi and Cr₃Si lay about 0.1 to 0.2 eV per atom above measured ones, but those of Pt's alloys with Cr or Fe (CrPt₃, FePt, FePt₃ and Fe₃Pt) lay about as far below.", "r²SCAN can give a metal moments that are too large, or that the real one lacks, and can choose the wrong order."], "caution": "Some of these results are doubtful; see the notes after them.", "values": {"formation_energy_eV_per_atom": -0.396, "energy_above_hull_meV_per_atom": 32, "cohesive_energy_eV_per_atom": 5.14, "band_gap_eV": 0.0, "states_at_fermi_level_per_eV_per_atom": 0.19, "unenhanced_sommerfeld_coefficient_mJ_per_K2_per_mol_of_atoms": 0.45, "density_g_per_cm3": 14.52, "volume_Å3_per_atom": 13.45, "magnetic_order": "antiferromagnetic", "kind_of_order_is_decided_in_this_method": false, "net_moment_μB_per_formula_unit": 0.0, "formation_energy_with_spin_orbit_eV_per_atom": -0.374, "band_gap_with_spin_orbit_eV": 0.0, "states_at_fermi_level_with_spin_orbit_per_eV_per_atom": 0.19, "dimensions_of_bonding": 3, "is_polar": false, "nearest_neighbours_Å": {"Co–Ga": 2.5, "Ir–Ga": 2.6}, "neighbours": {"Co": "8 Ga at 2.50 Å and 2 Ir at 2.93 Å", "Ir1": "8 Ga (4 at 2.60 and 4 at 2.64 Å), 1 Co at 2.93 Å and 5 Ir (4 at 2.99 and 1 at 3.07 Å)", "Ir2": "8 Ga (4 at 2.61 and 4 at 2.63 Å) and 6 Ir (4 at 2.99, 1 at 3.05 and 1 at 3.07 Å)", "Ga1": "8 Ir at 2.61 Å and 4 Ga at 2.99 Å", "Ga2": "4 Co at 2.50 Å, 4 Ir at 2.64 Å and 5 Ga (1 at 2.68 and 4 at 2.99 Å)", "Ga3": "8 Ir (4 at 2.60 and 4 at 2.63 Å) and 4 Ga at 2.99 Å"}, "shortest_distances_of_other_pairs_Å": {"Co–Co": 2.99}, "lowest_mixture_of_other_formulas": [{"formula": "IrGa", "space_group": "C2/m", "share_of_atoms": 0.5, "formation_energy_eV_per_atom": -0.441, "structure_is_by_analogy": true}, {"formula": "Ir3Ga5", "space_group": "P-4n2", "share_of_atoms": 0.4, "formation_energy_eV_per_atom": -0.517, "structure_is_from": "the Materials Project"}, {"formula": "Co", "share_of_atoms": 0.1}], "energy_above_that_mixture_meV_per_atom": 32}, "structure": {"cell": {"a": 2.99, "c": 15.049}, "sites": [["Co", "1a", 0, 0, 0], ["Ir", "2g", 0, 0, 0.1947], ["Ir", "2g", 0, 0, 0.3985], ["Ga", "1d", 0.5, 0.5, 0.5], ["Ga", "2h", 0.5, 0.5, 0.0892], ["Ga", "2h", 0.5, 0.5, 0.2949]], "relaxed_in": "r²SCAN", "before_relaxation": {"source": "a calculated one from the Alexandria database", "space_group": "P4/mmm", "cell": {"a": 2.998, "c": 15.425}, "sites": [["Co", "1a", 0, 0, 0], ["Ir", "2g", 0, 0, 0.1915], ["Ir", "2g", 0, 0, 0.3963], ["Ga", "1d", 0.5, 0.5, 0.5], ["Ga", "2h", 0.5, 0.5, 0.0887], ["Ga", "2h", 0.5, 0.5, 0.294]]}}, "notes_on_the_results": {"notes": ["The IrGa in the mixture lies 11 meV per atom below a measured form, which is in space group Pm-3m (COD 1523837).", "The relaxed crystal is itself among the listed phases, one from Alexandria.", "The magnetic order is undecided, since the lowest states are too close to rank with confidence.", "Its electrons could fill whole bands, but these overlap the next by at least 1.58 eV."]}, "run_times": {"relaxation_and_ground_state": ["The learned potential PET-OMat, first guess at the structure, which DFT may not use (10 atoms): 10 s on 4 vCPUs (AMD EPYC).", "Our DFT code, r²SCAN single point, 6 runs (10 atoms): from 11 s (288 k-points, light settings) to 34 s (676 k-points, spin-polarised) on 4 vCPUs (AMD EPYC), summing to 2.0 min.", "Our DFT code, r²SCAN single point, 9 runs (spin-polarised): from 10 s (20 atoms, 144 k-points, light settings) to 65 s (40 atoms, 108 k-points, light settings) on 16 vCPUs (AMD EPYC), summing to 4.2 min.", "Our DFT code, r²SCAN relaxation (10 atoms, 288 k-points, spin-polarised, 5 steps): 11 s on 16 vCPUs (AMD EPYC).", "Our DFT code, r²SCAN single point with band energies (20 atoms, 338 k-points, bands at 126 k-points, spin-polarised): 46 s on 16 vCPUs (AMD EPYC).", "Our DFT code, r²SCAN single point with density of states (20 atoms, 98 k-points, 784-point k-mesh for the density of states, spin-polarised): 27 s on 16 vCPUs (AMD EPYC).", "Our DFT code, r²SCAN+SOC single point with density of states (20 atoms, 98 k-points, 784-point k-mesh for the density of states): 3.6 min on 16 vCPUs (AMD EPYC).", "Together these used 2.6 vCPU-hours."]}}